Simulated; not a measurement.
{"film": "amorphous In–Ga oxide (In:Ga = 2:1)", "defect": "one added H", "method": "Plane-wave PAW DFT in VASP 6.6.1, with the potentials In_d, Ga_d_GW, Zn, O and H, at 450 eV, in a periodic amorphous cell of about 72 metal atoms, made self-consistent at the one k-point (¼, ¼, ¼). Each run begins with a rough one in PBEsol, which in a charged cell gives a BRMIX warning, as it starts from neutral atoms. Every run is a single point at a structure that r²SCAN relaxed in our DFT code, in a cell that a learned potential had quenched. A defect's structure is a minimum from a search about one site. It needn't be the lowest there, nor its charge the stable one. The cell has one defect for about 100 O, and a uniform background cancels any charge. Its O are matched to the perfect film's by the least movement, which also names any vacant site, and a distance from the defect is from the nearest of that site and its H. r²SCAN and LAK are meta-GGAs, and HSE06 is a screened hybrid. A shift is a core electron's binding energy, as XPS sees it, less its element's mean in the perfect cell. An initial-state shift has no hole, and is that of the depth of r²SCAN's 1s level, for the metals too. A shift with the hole comes from the cost in total energy of taking an electron from one atom's O 1s, In 3d, Ga 2p or Zn 2p shell and out of the cell, while the valence electrons relax, without spin, and the atoms and the other core electrons are held. That cost less the 1s level's depth is set against its mean over eight O, or two atoms of that metal, drawn at random from the perfect cell, and the difference is added to the initial-state shift. A defect's cell is aligned with the perfect one on the levels of the half of the atoms that lie furthest from the defect. The atoms described are any hydroxyl's O, the nearest metal to any H on metal and, where electrons are trapped, the nearby metal or pair of metals whose spheres gain most s electrons in r²SCAN. Beside an H, those must also match the metals that hold the electrons in our DFT code. If that leaves no O or no metal, the most changed one is added, which is that within 4 Å whose 1s level the defect moves most, up or down. In, Ga and Zn count as bonded to O within 2.65, 2.35 and 2.5 Å, and to H within 2.45, 2.2 and 2.25, and H to O within 1.3.", "film's_making": "The film is modelled by 8 cubic, periodic and stoichiometric cells of 180 atoms, with no surface and no hydrogen of their own. A learned potential cooled each from a melt, at 10 K/ps from 1,900 to 700 K, at no pressure. r²SCAN relaxed the cells to zero pressure, though a cube keeps a shear stress of about 1 GPa, and aged them: it put a vacancy (neutral, and +2) or a proton at each O, or a hydride beside each metal atom, relaxed, undid that and relaxed again, and kept any form that was over 0.04 eV lower with no O–O or metal–metal bond. A wider search can still find lower ones. A sputtered or ALD film isn't made so, and its structure may differ.", "known_errors": "An initial-state shift can have the wrong sign beside a defect: in our first 450 or so defects, r²SCAN's hole added 0.4 to 1.0 eV at a hydroxyl, and took 0.3 to 1.0 eV from a metal with trapped electrons, 0.2 ± 0.1 from a hydride's metal and 0.1 ± 0.2 from an O beside a vacancy. Beside a charged defect that was alone, with no free carriers, the shifts would be roughly 0.2 eV higher for each positive charge and lower for each negative one, which can be 100% of them, and that isn't added. The few drawn atoms leave the zero of the shifts with a hole unsure by about 0.04 eV, or 8% of a shift of 0.5 eV. In five defects' cells, a cutoff of 600 eV or four k-points moved r²SCAN's shifts by at most 0.01 eV, or 2% of their mean size. Between gases, such shifts were within about 5% of those of PySCF with all electrons, though each metal had only two or three gases. No larger cell was tried, and no second code has repeated a film.", "lab_check": "Against hydroxyls' measured O 1s shifts in eight crystalline hydroxides and oxyhydroxides, r²SCAN's were 14% (0.16 eV) off on average, mostly too small, which passes our bar of 25%. LAK's and HSE06's were 12% off. In amorphous InGaZnO₄, ZnGa₂O₄ and ZnAl₂O₄, seven separations of O 1s from a metal's line, less the same in that metal's own oxide, were 92% (0.23 eV) off in r²SCAN, which misses that bar, though the sources themselves scatter by 0.1 to 0.3 eV. The shifts of metal–metal bonds in GaSe and InSe had the right sign and were 33% too small, but are too few for a test. No shift at a vacancy or a hydride was checked.", "series": "XPS shifts: added H atoms in amorphous In–Ga oxide (In:Ga = 2:1)", "cell": {"name": "cell 1, site 134", "atoms_with_no_defect": "In48 Ga24 O108", "side_Å": 13.25, "film's_density_g/cm³": 6.44}, "charge": "−1", "hydrogen_is": "H on metal", "atoms_within_4_Å_of_the_defect_or_described_below,_by_their_numbers_in_this_cell,_xyz_in_Å": "H 180: 0.00 0.00 0.00; In 12: -1.42 1.22 -0.12; In 33: 1.60 -0.81 0.68; O 137: 0.06 -2.08 1.61; O 90: 2.35 1.15 0.66; O 76: 0.13 2.70 0.09; O 130: -1.04 -2.12 -1.32; O 144: -2.61 -0.09 1.02; In 0: -1.87 -2.05 0.58; O 77: 1.47 0.36 -2.46; In 6: 1.72 2.09 -1.25; O 92: -1.77 1.06 -2.21; O 100: 2.11 -2.11 -0.84; O 104: -0.20 0.74 3.06; In 46: 0.93 2.31 2.16; In 47: -2.22 -1.04 -2.68; O 150: 2.51 -1.00 2.64; O 73: -2.39 2.96 0.41; In 19: 0.56 -1.17 3.63; In 15: 0.47 -3.50 -1.78", "about_this_form": ["This form came from a search for H on metal, which usually isn't the lowest at this charge: in r²SCAN a hydroxyl beside a metal–metal bond is often lower.", "The film doesn't go back once this defect is undone, so its changes include a lasting rearrangement."], "atoms": [{"line": "O 1s of atom 73", "is": "the most changed O within 4 Å", "neighbours_(and_how_many_O_each_metal_has)": "Ga at 1.94 Å (5 O), In at 2.01 Å (5 O), In at 2.06 Å (4 O)", "from_the_defect_Å": 3.83, "in_the_perfect_film": "Ga at 1.86 Å (4 O), In at 2.06 Å (4 O), In at 2.13 Å (5 O)", "moved_from_there_Å": 0.28, "initial-state_shift_in_r²SCAN_eV": -0.35, "of_which_the_change_from_the_perfect_film_eV": -0.85, "shift_with_the_hole_eV": {"r²SCAN": -0.32, "LAK": -0.35, "HSE06": -0.35}}, {"line": "In 3d of atom 12", "is": "the nearest metal to an H on metal", "neighbours": "O at 2.06, 2.10, 2.12 and 2.15 Å; H at 1.88 Å; nearest metal Ga at 3.18 Å", "from_the_defect_Å": 1.88, "in_the_perfect_film": "O at 2.04, 2.06, 2.07 and 2.07 Å; nearest metal In at 3.33 Å", "moved_from_there_Å": 0.13, "initial-state_shift_in_r²SCAN_eV": -0.01, "of_which_the_change_from_the_perfect_film_eV": -0.31, "shift_with_the_hole_eV": {"r²SCAN": -0.16, "LAK": -0.2, "HSE06": -0.14}}], "other_atoms_within_4_Å": {"columns": "the atom (and its neighbours), its distance from the defect in Å, its initial-state shift in r²SCAN, and the change in that from the perfect film, in eV", "rows": ["In 33 (4 O and 1 H, was 5 O) 1.92 0.40 0.06", "O 137 (In4) 2.64 0.30 -0.01", "O 90 (In4) 2.70 -0.03 0.30", "O 76 (In3Ga, was In4) 2.70 -0.13 -0.85", "O 130 (In3) 2.70 -0.06 -0.18", "O 144 (In2Ga) 2.80 -0.34 -0.09", "In 0 (6 O) 2.84 0.29 0.07", "O 77 (In3) 2.89 -0.41 -0.02", "In 6 (5 O) 2.99 -0.11 -0.18", "O 92 (In2Ga) 3.02 0.48 -0.18", "O 100 (In4) 3.10 0.18 0.04", "O 104 (In2Ga) 3.15 -0.02 -0.02", "In 46 (6 O, was 5 O) 3.30 -0.36 -0.42", "In 47 (6 O) 3.63 0.51 0.01", "O 150 (In4) 3.78 0.08 -0.02", "In 19 (6 O) 3.86 -0.21 -0.01", "In 15 (6 O) 3.95 -0.13 -0.02"]}, "initial-state_shifts_in_r²SCAN_of_the_cell's_108_O": {"mean_change_from_the_perfect_film_of_the_11_within_4_Å_eV": -0.17, "greatest_eV": {"here": 1.06, "at_the_same_sites_in_the_perfect_film": 1.0}, "number_over_+0.8_eV": {"here": 1, "at_the_same_sites_in_the_perfect_film": 2}}, "rough_addition_to_the_shifts_beside_the_defect_if_it_were_alone,_with_no_background_or_free_carriers,_as_a_point_charge_in_the_film's_calculated_static_permittivity_eV": -0.17, "mean_seconds_for_one_hole_on_16_vCPUs,_with_the_last_two_starting_from_r²SCAN's_orbitals": {"the start in PBEsol": 226, "r²SCAN": 346, "LAK": 536, "HSE06": 2807}, "run_times": ["r²SCAN ground state, with core levels and field gradients, in VASP, 2 runs (180 to 181 atoms): 965 to 1,201 s each on 16 vCPUs (AMD EPYC, Intel Xeon).", "single points with a core hole in r²SCAN, then LAK, then HSE06, in VASP, 2 runs (181 atoms): 3,676 to 4,160 s each on 16 vCPUs (AMD EPYC).", "LAK ground state, with core levels and field gradients, in VASP (181 atoms): 868 s on 16 vCPUs (AMD EPYC).", "HSE06 ground state, with core levels and field gradients, in VASP (181 atoms): 3,004 s on 16 vCPUs (AMD EPYC)."]}